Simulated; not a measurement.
{"formula": "RuN2", "space_group": "Pnnm", "property": "vacancy", "of": {"defect": "N vacancy", "charge": 0}, "method": {"name": "r²SCAN supercell, relaxed in a fixed cell", "program": "dft", "known_error": "In 25 pure metals the vacancy's energy was 0.3 eV from the measured one on average and up to 1.1 eV off; no alloy or metallic compound was checked, and of magnetic compounds only two oxides, whose O vacancies were 0.3 and 0.9 eV too high."}, "notes": ["It is in a supercell of 72 atoms that repeats every 9.5 Å."], "caution": "Some of these results are doubtful; see the notes after them.", "values": {"formation_energy_with_its_atom_put_in_its_element_eV": 1.21, "the_same_with_no_atom_moved_eV": 2.04, "element_as": "N₂ molecules", "change_of_net_moment_muB": 0.0}, "structure": {"cell": {"a": 4.065, "b": 4.889, "c": 2.71}, "sites": [["Ru", "2a", 0, 0, 0], ["N", "4g", 0.1218, 0.409, 0]], "relaxed_in": "r²SCAN", "starting_structure": "a calculated one from the Open Quantum Materials Database"}, "ground_state": {"method": "r²SCAN", "program": "dft", "energy_above_hull_meV_per_atom": 270, "magnetic_order": "none"}, "notes_on_the_results": {"notes": ["Relaxing moves the nearest atom, N, by 0.32 Å outwards.", "A learned potential (PET-OMat) gave DFT its first guess, and found no other low minimum by pushing the atoms around this vacancy. From the undistorted crystal, DFT reached the same energy.", "The crystal lies above a mixture that has elemental N, so N's chemical potential in it may be above the element's, which would raise the energy by as much."]}, "run_times": {"this_property": ["The learned potential PET-OMat, relaxations of a supercell with a vacancy (71 atoms, 1 defect position): 36 s on 16 vCPUs (AMD EPYC).", "r²SCAN relaxation in a fixed cell, 2 runs (3×3×3 k-mesh): 41 s (72 atoms, 5 steps) and 44 s (71 atoms, 6 steps) on 16 vCPUs (AMD EPYC).", "r²SCAN single point, 3 runs (71 atoms): from 46 s (3×3×3 k-mesh, spin-polarised) to 4.5 min (6×6×6 k-mesh) on 16 vCPUs (AMD EPYC), summing to 6.2 min.", "r²SCAN single point, 3 runs: from 3 s (6 atoms, 324 k-points) to 2.3 min (71 atoms, 3×3×3 k-mesh) on 4 vCPUs, summing to 2.7 min.", "r²SCAN single point (71 atoms, 3×3×3 k-mesh, spin-polarised): 53 s on 16 vCPUs (AMD EPYC).", "r²SCAN single point (71 atoms, 3×3×3 k-mesh, spin-polarised): 4 s on one H100 GPU.", "r²SCAN relaxation in a fixed cell (71 atoms, 3×3×3 k-mesh, 9 steps): 3.3 min on 16 vCPUs (Intel Xeon).", "Together these used 3.5 vCPU-hours and 4 s of an H100.", "Its runs, timed or not, include those on the perfect crystal, but not any shared ones behind its element's energy."]}}